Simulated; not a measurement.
{"formula": "HfTi2S6", "space_group": "P-31m", "property": "large polarons", "method": {"name": "r²SCAN+rVV10, by Fröhlich's model and Feynman's solution of it, from the band masses, the Born charges and the vibrations at Γ, with the response to a field in r²SCAN", "program": "dft", "known_error": "In our tests on six simple semiconductors and halides, the electrons' coupling lay within 20% of the value that follows from measurements in five (listed by Devreese, arXiv:cond-mat/0004497) and was half of it in CuCl (whose measured phonon we took from memory), and holes, edges of d or f bands and compounds of Pb, Bi or Po weren't tested."}, "notes": ["Spin–orbit coupling is left out. Where an edge is made of the levels of Hf, other than s levels, it can change that carrier's mass severalfold, and the other values change with the mass.", "Masses are in electron masses, at the polar phonons' energy from each band edge, and α is the Fröhlich coupling. The model leaves out short-range forces, which can trap a carrier whatever its α.", "Here k is in the reciprocal vectors of the cell that is given."], "caution": "Some of these results are doubtful; see the notes after them.", "structure": {"cell": {"a": 6.043, "c": 5.788}, "sites": [["Hf", "1a", 0, 0, 0], ["Ti", "2c", "1/3", "2/3", 0], ["S", "6k", 0.3446, 0, 0.2445]], "relaxed_in": "r²SCAN+rVV10", "starting_structure": "a calculated one from the Alexandria database"}, "values": {"electron_frohlich_coupling": 1.17, "electron_polaron_binding_meV": 43, "electron_polaron_mass_m_e": 0.9, "hole_frohlich_coupling": null, "hole_polaron_binding_meV": null, "hole_polaron_mass_m_e": null, "mean_longitudinal_polar_phonon_meV": 37}, "ground_state": {"method": "r²SCAN+rVV10", "program": "dft", "energy_above_hull_meV_per_atom": 14, "magnetic_order": "none"}, "notes_on_the_results": {"notes": ["ε∞ is 12.10 and ε₀ is 67.4, and 1/ε∞ − 1/ε₀, as a mean over directions, is 0.0658. The longitudinal polar modes that screen most lie between 26 and 46 meV.", "Electrons, at L: the conductivity mass is 0.69, and α uses ⟨√m⟩² = 0.82. Summed over the polar modes, α is 1.17, and with a mean phonon of 36 meV the length √(ħ/2mω) is 11.3 Å. The polaron is bound by 43.2 meV, and its mass is 0.90. With the band's anisotropy, the coupling adds to the polaron's mass, to first order, as α = 1.44 would in a round band. By direction and band, the masses run from about 0.33 to 3.1 or more, so one mass stands for them only roughly.", "Holes, at a point near k = (0.15, 0, 0): the conductivity mass is 0.61, and α uses ⟨√m⟩² = 0.94. Summed over the polar modes, α is 1.17, and with a mean phonon of 38 meV the length √(ħ/2mω) is 10.3 Å. The polaron is bound by 45.4 meV, and its mass is 0.86. With the band's anisotropy, the coupling adds to the polaron's mass, to first order, as α = 1.85 would in a round band. By direction and band, the masses run from about 0.24 to 4.7 or more, so one mass stands for them only roughly. None of these numbers for the holes counts as a value, since in r²SCAN+rVV10 another valley, or a flat stretch of the band, lies within 0.05 eV of their edge, and the model leaves that out.", "Each band within 0.12 eV of an edge is calculated out to 0.4 Å⁻¹ from it, and interpolated smoothly between the calculated directions. The conductivity mass is from the carriers' mean squared speed in those bands, by Boltzmann's weights. Their kT is set to two fifths of the phonons' energy, so that a parabolic band's current would be carried at that energy.", "For the coupling and the range of masses, a band is taken as a parabola in each direction, which understates α and the polaron's mass where it flattens further out. Where it doesn't reach the phonons' energy, the parabola is fitted where it comes nearest to that, and is rough. In the coupling, a split-off band counts by its Boltzmann factor at 300 K, or is left out if it's over 0.04 eV away and flat in some direction. A polaron's mass is the conductivity mass times the factor that Feynman's whole solution gives for the ellipsoid that best fits its band.", "With so narrow a calculated gap, ε∞ and a light band's mass can be far off, and the polarons' values with them.", "The remaining notes are on the crystal's structure and ground state.", "At its size, the gap in r²SCAN+rVV10 is typically 20 to 40% too narrow, by our tests, and can be under half the real one."]}, "run_times": {"this_property": ["r²SCAN+rVV10 finite-difference Γ-point phonons with their ground state (9 atoms, 150 k-points): 35 s on 16 vCPUs (AMD EPYC).", "r²SCAN DFPT permittivity and Born charges with their ground state (9 atoms, 150 k-points, 8×8×8 k-mesh for the density and further k-points of its own for the field's response): 58 s on 16 vCPUs (AMD EPYC).", "r²SCAN+rVV10 single point with band energies, 2 runs (9 atoms, 150 k-points): 8 s (bands at 204 k-points) and 9 s (bands at 98 k-points) on 16 vCPUs (AMD EPYC).", "r²SCAN+rVV10 single point with band energies (9 atoms, 150 k-points, bands at 1 k-point): 8 s on 4 vCPUs (Intel Xeon).", "Together these used 30 vCPU-minutes."]}}